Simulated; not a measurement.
{"formula": "Tl3PdF6", "space_group": "I4/m", "property": "magnetic ground state among collinear orders", "method": {"name": "r²SCAN", "program": "dft", "known_error": "On insulators without a U in our tests, it told rightly whether a magnet has a net moment or is an antiferromagnet in 124 of 135, missed measured ordered moments by 0.4 μB on average, and gave an order to 9 of 22 that really have none. Its competing phases and elements may have used any of our builds. Put on one zero, their energies agreed within 0.13 meV per atom in nine of ten, but about one magnetic run in fifty ended in another state."}, "notes": ["The moments are spins alone, and a site's is that within a sphere whose radius is about 0.4 of its atom's shortest bond.", "A label such as F1 counts that element's sites, in the structure's order.", "The values with spin–orbit coupling rest on a further run, with no atom moved and the spins started along c. All the others leave it out."], "caution": "Some of these results are doubtful; see the notes after them.", "structure": {"cell": {"a": 6.2, "c": 9.577}, "sites": [["Tl", "2a", 0, 0, 0], ["Tl", "4d", 0, 0.5, 0.25], ["Pd", "2b", 0, 0, 0.5], ["F", "4e", 0, 0, 0.2707], ["F", "8h", 0.211, 0.3685, 0]], "relaxed_in": "r²SCAN", "starting_structure": "a calculated one from the Open Quantum Materials Database"}, "values": {"magnetic_order": "antiferromagnetic", "kind_of_order_is_decided_in_this_method": true, "net_moment_μB_per_formula_unit": 0.0, "site_moments_μB": {"Pd": [0.59, -0.59], "F1": [0.11, -0.11]}, "with_spin_orbit": {"sizes_of_spin_moments_μB": {"Pd": 0.58}}, "without_it_on_the_same_k_points": {"sizes_of_spin_moments_μB": {"Pd": 0.59}}, "list_of_orders": [{"order": "the ground state's order (spins opposed in half of the Pd–Pd pairs at 6.20 Å and half at 6.50 Å)", "energy_meV_per_magnetic_atom": -10.5}, {"order": "spins opposed in all of the Pd–Pd pairs at 6.20 Å and half at 6.50 Å", "energy_meV_per_magnetic_atom": -1.5}, {"order": "spins opposed in none of the Pd–Pd pairs at 6.20 Å and all at 6.50 Å", "energy_meV_per_magnetic_atom": -0.4}, {"order": "parallel spins", "energy_meV_per_magnetic_atom": 0}]}, "ground_state": {"method": "r²SCAN", "program": "dft", "energy_above_hull_meV_per_atom": 57}, "notes_on_the_results": {"notes": ["By their coarse meshes of k-points, the list's energies can be several meV off.", "Spins are opposed in half of the Pd–Pd pairs at 6.20 Å and in half at 6.49 Å. The spins form alternating (101) layers, 5.2 Å apart. With its spins parallel, the net moment is 1.00 μB per formula unit, which counts the spin outside the spheres too.", "This is the lowest state found from five collinear starts. The list's distances and energies, per Pd, are from rougher runs with fewer k-points, on the structure relaxed from parallel spins. With the two compared states relaxed and with the full k-points, this state lies 10.3 meV per Pd below parallel spins. The list leaves out the state without moments, which lies at +255.", "Without a U, the gap in r²SCAN of a compound with moments on an open d shell can be several times too narrow."]}}